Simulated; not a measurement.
{"material": "amorphous Ti₀.₇Ba₀.₃O₁.₇ on 4H-SiC", "family": "amorphous insulators on GaN and silicon carbide", "design": {"channel": "4H-SiC", "host": "Ti", "guest": "Ba", "share": 0.3, "nitrogen": 0}, "what": "one cell of amorphous Ti₀.₇Ba₀.₃O₁.₇", "formula": "Ba11Ti26O63", "method": "Quenched from the melt with the learned potential PET-MAD, which also gave the vibrations, and relaxed with its cell in r²SCAN (our DFT code). The gap with vibrations is from one snapshot, so its difference from the gap at rest is noisy. A gap is at Γ. It passes over one filled level for every 20 anions, and up to as many empty ones that are spread over fewer than ten atoms. The number of empty levels that are passed over is 2 in r²SCAN, 0 in HSE06, and in dielectric-dependent PBE0 0 at rest and 3 in the snapshot. So those four gaps may not all end on the same level. With no empty level passed over in each, and the same filled ones, the gaps would be 3.47, 4.70, 5.66 and 5.25 eV. Our DFT code is version 0.2.0, and VASP is version 6.6.1, in our patched build r10. PET-MAD gives forces in two ways, as the gradient of its energy and by a quicker direct prediction, which needn't agree with it. This cell was quenched with the gradient, and the glasses in the method's own check against measurements with the direct forces. The optical permittivity is from r²SCAN in VASP.", "check_against_measurements": {"summary": "Barriers for holes were compared with 18 photoemission values from three groups, mostly of simple oxides on GaN. A change of insulator within one group's values was 0.63 eV off, against 1.03 eV for predicting no change, but among the metal oxides alone it was hardly better than predicting no change. Barriers for electrons failed the same check (1.6 eV off, no better than no change), and oxynitrides, the interface's own dipole and the other properties are unchecked.", "properties": {"barrier for holes": {"bar": "missed, with an error in a change of 0.63 eV, where 0.5 was allowed and predicting no change gives 1.03", "least_change_taken_as_resolved": "0.65 eV"}}, "failed": {"barrier for electrons": "an error in a change of 1.63 eV, against a bar of 0.50 and 1.60 for predicting no change"}}, "known_limit": "Against 12 measured cases on GaN and SiC, ten of this method's conduction edges were within about 0.8 eV, as often high as low. MgO's was about 3 eV too low, and that of an oxide of Al and Ti 1.5 eV too high. So a change in the barrier for electrons between insulators was no better than predicting none.", "caveats": ["By our own rule, a cell is partly crystallised if its cations' strongest Bragg peak is over half a perfect crystal's. Glassy ones have 0.15 to 0.4 of it, and some lie between.", "The hybrid's gaps of these glasses can miss those of real films by about 2 eV either way. Silica's is 9.9 eV against a measured 8.9 (Afanas'ev and Stesmans, 2000), and MgO's barriers on GaN are 2.3 eV for holes and 0.1 for electrons, against a measured 1.2 and 2.8 (Supardan and colleagues, 2019)."], "quench_ps": 13.8, "partly_crystallised": false, "density_g_cm3": 3.809, "optical_permittivity_zz": 3.707, "gap_ev": {"r2scan": 3.742, "hse06": 4.696, "dielectric_dependent_pbe0": 5.661, "dielectric_dependent_pbe0_with_vibrations": 5.618}, "cations": {"Ba": {"anions_around": 6.727, "median_bond_angstrom": 2.747}, "Ti": {"anions_around": 4.808, "median_bond_angstrom": 1.872}}, "largest_force_left_ev_angstrom": 0.044, "structure_from_learned_potential": {"lattice_angstrom": [[11.865, 0.0, 0.0], [0.0, 11.865, 0.0], [0.0, 0.0, 11.865]], "sites_fractional": [["O", 0.266, 0.078, 0.3108], ["Ba", 0.9287, 0.5205, 0.0046], ["Ti", 0.3728, 0.3288, 0.2856], ["Ti", 0.109, 0.4279, 0.232], ["O", 0.2219, 0.335, 0.3056], ["O", 0.6756, 0.1905, 0.1673], ["O", 0.3003, 0.7765, 0.5451], ["Ba", 0.3841, 0.6876, 0.3558], ["Ba", 0.3364, 0.9633, 0.9494], ["Ti", 0.8365, 0.731, 0.1802], ["O", 0.5463, 0.2838, 0.9962], ["O", 0.0359, 0.8475, 0.9078], ["Ti", 0.274, 0.9184, 0.6367], ["Ti", 0.7963, 0.0941, 0.1172], ["O", 0.3953, 0.3228, 0.1349], ["O", 0.0834, 0.3831, 0.0986], ["O", 0.5508, 0.5734, 0.5298], ["O", 0.1622, 0.9362, 0.0803], ["Ti", 0.4124, 0.0499, 0.3777], ["O", 0.0526, 0.01, 0.3174], ["Ti", 0.6361, 0.5485, 0.231], ["Ba", 0.664, 0.912, 0.4433], ["O", 0.4413, 0.4563, 0.3332], ["O", 0.1164, 0.1591, 0.4909], ["O", 0.2024, 0.0259, 0.7264], ["Ti", 0.8968, 0.7827, 0.5428], ["O", 0.5803, 0.6779, 0.2697], ["Ti", 0.5396, 0.4359, 0.4656], ["O", 0.5183, 0.076, 0.4869], ["Ti", 0.0397, 0.8604, 0.0641], ["O", 0.4697, 0.9257, 0.3234], ["O", 0.9409, 0.3025, 0.5358], ["Ti", 0.9174, 0.9464, 0.2837], ["O", 0.7436, 0.1082, 0.5289], ["O", 0.4721, 0.4543, 0.8654], ["O", 0.4012, 0.3836, 0.5358], ["O", 0.5593, 0.8511, 0.8979], ["Ti", 0.5242, 0.1957, 0.1295], ["O", 0.8236, 0.1249, 0.8121], ["O", 0.6247, 0.7875, 0.6667], ["O", 0.1632, 0.795, 0.7002], ["Ti", 0.1151, 0.7346, 0.833], ["Ti", 0.1685, 0.0345, 0.4205], ["O", 0.0275, 0.6157, 0.8275], ["O", 0.8566, 0.7497, 0.0359], ["O", 0.1494, 0.4105, 0.5425], ["Ba", 0.7911, 0.8958, 0.8664], ["O", 0.898, 0.1881, 0.0378], ["O", 0.1158, 0.9102, 0.5195], ["Ba", 0.787, 0.2741, 0.3664], ["O", 0.0044, 0.5535, 0.2561], ["O", 0.5851, 0.1588, 0.7135], ["Ti", 0.6102, 0.1677, 0.5723], ["O", 0.0404, 0.2054, 0.7986], ["O", 0.0145, 0.6805, 0.5567], ["O", 0.7797, 0.5843, 0.1826], ["O", 0.6549, 0.4492, 0.3499], ["O", 0.3593, 0.7405, 0.1212], ["O", 0.2154, 0.5658, 0.2085], ["Ti", 0.9074, 0.2214, 0.8833], ["O", 0.8759, 0.8613, 0.6639], ["O", 0.7186, 0.0009, 0.04], ["O", 0.8252, 0.0681, 0.2778], ["O", 0.5659, 0.499, 0.0986], ["O", 0.7624, 0.8455, 0.2413], ["Ti", 0.3599, 0.5623, 0.8439], ["Ti", 0.4681, 0.4167, 0.0201], ["Ti", 0.149, 0.761, 0.5268], ["Ti", 0.2645, 0.6461, 0.0673], ["O", 0.3954, 0.9039, 0.7279], ["Ba", 0.9378, 0.0754, 0.6217], ["Ti", 0.0945, 0.671, 0.2454], ["O", 0.4607, 0.1983, 0.3], ["Ba", 0.1171, 0.1467, 0.1355], ["O", 0.0089, 0.3319, 0.3192], ["Ba", 0.5651, 0.8612, 0.1259], ["O", 0.3098, 0.0031, 0.5046], ["O", 0.2775, 0.5083, 0.7285], ["Ba", 0.9482, 0.4869, 0.6694], ["O", 0.7706, 0.6964, 0.512], ["O", 0.2694, 0.2689, 0.711], ["Ti", 0.5092, 0.8046, 0.768], ["O", 0.7321, 0.5503, 0.7011], ["O", 0.1621, 0.7209, 0.374], ["O", 0.111, 0.7053, 0.0848], ["O", 0.8628, 0.3654, 0.859], ["O", 0.3346, 0.518, 0.0045], ["O", 0.2333, 0.1499, 0.9334], ["Ti", 0.6654, 0.6436, 0.6117], ["O", 0.9804, 0.7893, 0.2289], ["O", 0.8904, 0.8904, 0.4316], ["O", 0.9384, 0.9735, 0.1175], ["Ti", 0.1888, 0.1656, 0.7944], ["Ti", 0.0678, 0.3042, 0.4606], ["Ba", 0.6465, 0.3409, 0.797], ["O", 0.6234, 0.3237, 0.534], ["O", 0.4549, 0.6639, 0.7835], ["O", 0.2527, 0.6887, 0.9049], ["O", 0.471, 0.0661, 0.0915], ["Ti", 0.2803, 0.3924, 0.6257]]}, "structure_after_r2scan": {"lattice_angstrom": [[12.126, -0.146, 0.214], [-0.146, 11.519, 0.099], [0.214, 0.099, 11.75]], "sites_fractional": [["O", 0.2697, 0.0806, 0.3103], ["Ba", 0.9245, 0.5063, 0.0159], ["Ti", 0.3785, 0.338, 0.3056], ["Ti", 0.1173, 0.4321, 0.2294], ["O", 0.229, 0.3498, 0.3093], ["O", 0.6768, 0.1945, 0.1777], ["O", 0.2915, 0.7737, 0.5379], ["Ba", 0.3742, 0.6926, 0.3456], ["Ba", 0.3414, 0.9692, 0.9506], ["Ti", 0.8364, 0.7257, 0.1838], ["O", 0.5566, 0.2928, 0.0074], ["O", 0.037, 0.8504, 0.9027], ["Ti", 0.2711, 0.9095, 0.6396], ["Ti", 0.7961, 0.1028, 0.1215], ["O", 0.4028, 0.3278, 0.1479], ["O", 0.0968, 0.3867, 0.0948], ["O", 0.5453, 0.5641, 0.5469], ["O", 0.1603, 0.9406, 0.0758], ["Ti", 0.4105, 0.0471, 0.383], ["O", 0.0515, 0.018, 0.3195], ["Ti", 0.6211, 0.5495, 0.2403], ["Ba", 0.6597, 0.8994, 0.4357], ["O", 0.4658, 0.4712, 0.3174], ["O", 0.1184, 0.163, 0.4952], ["O", 0.2006, 0.0171, 0.7325], ["Ti", 0.8906, 0.7758, 0.5409], ["O", 0.5811, 0.6864, 0.2818], ["Ti", 0.5422, 0.4319, 0.4682], ["O", 0.5155, 0.0603, 0.4925], ["Ti", 0.0377, 0.8649, 0.0591], ["O", 0.4624, 0.9206, 0.3232], ["O", 0.941, 0.3028, 0.5373], ["Ti", 0.9199, 0.9513, 0.2819], ["O", 0.7391, 0.1053, 0.5285], ["O", 0.4699, 0.4424, 0.8643], ["O", 0.3871, 0.3688, 0.491], ["O", 0.5588, 0.8628, 0.8954], ["Ti", 0.5276, 0.2017, 0.142], ["O", 0.8268, 0.1185, 0.8124], ["O", 0.6253, 0.7932, 0.6626], ["O", 0.1574, 0.7848, 0.6963], ["Ti", 0.1145, 0.7295, 0.8372], ["Ti", 0.1682, 0.0373, 0.4197], ["O", 0.0277, 0.6062, 0.8357], ["O", 0.8627, 0.7446, 0.0373], ["O", 0.1484, 0.4188, 0.5426], ["Ba", 0.79, 0.8905, 0.8689], ["O", 0.8965, 0.2033, 0.0391], ["O", 0.1083, 0.9097, 0.5192], ["Ba", 0.7914, 0.2781, 0.3731], ["O", 0.006, 0.5519, 0.2497], ["O", 0.584, 0.1343, 0.7227], ["Ti", 0.6055, 0.1526, 0.5787], ["O", 0.0421, 0.206, 0.7968], ["O", 0.007, 0.6747, 0.5488], ["O", 0.7681, 0.579, 0.1891], ["O", 0.6606, 0.4516, 0.3641], ["O", 0.3578, 0.755, 0.105], ["O", 0.217, 0.5754, 0.2053], ["Ti", 0.9089, 0.2203, 0.8803], ["O", 0.8738, 0.8499, 0.6666], ["O", 0.7243, 0.0045, 0.0434], ["O", 0.8285, 0.0737, 0.2799], ["O", 0.5607, 0.5199, 0.0966], ["O", 0.766, 0.8461, 0.2386], ["Ti", 0.3679, 0.5544, 0.838], ["Ti", 0.47, 0.4223, 0.0267], ["Ti", 0.1415, 0.7588, 0.5224], ["Ti", 0.2656, 0.6523, 0.0571], ["O", 0.39, 0.896, 0.7273], ["Ba", 0.932, 0.0707, 0.616], ["Ti", 0.0933, 0.6774, 0.2381], ["O", 0.4643, 0.203, 0.312], ["Ba", 0.1215, 0.1529, 0.133], ["O", 0.017, 0.3277, 0.3172], ["Ba", 0.5672, 0.8628, 0.1233], ["O", 0.3026, 0.0052, 0.5069], ["O", 0.3009, 0.5048, 0.7099], ["Ba", 0.9428, 0.4868, 0.6734], ["O", 0.7658, 0.6855, 0.5136], ["O", 0.27, 0.2634, 0.6936], ["Ti", 0.5117, 0.8116, 0.7671], ["O", 0.7261, 0.5483, 0.7136], ["O", 0.158, 0.7303, 0.3658], ["O", 0.1124, 0.7082, 0.0761], ["O", 0.8615, 0.3646, 0.8533], ["O", 0.3383, 0.5202, 0.0028], ["O", 0.2341, 0.1567, 0.9276], ["Ti", 0.6601, 0.639, 0.6214], ["O", 0.9792, 0.7915, 0.2267], ["O", 0.8851, 0.8907, 0.4318], ["O", 0.9426, 0.9824, 0.1155], ["Ti", 0.187, 0.1634, 0.79], ["Ti", 0.0684, 0.3081, 0.4615], ["Ba", 0.6467, 0.3272, 0.8022], ["O", 0.6084, 0.3163, 0.5486], ["O", 0.4698, 0.6615, 0.7905], ["O", 0.2543, 0.6856, 0.8942], ["O", 0.4745, 0.0707, 0.0985], ["Ti", 0.2814, 0.3904, 0.6072]]}, "run_times": ["r²SCAN and HSE06 on the channel's crystal in our DFT code (8 atoms): 8 s on 16 vCPUs (Intel Xeon).", "melt and quench of the insulator on the channel with PET-MAD, 10 runs (272 atoms): 665 to 1,252 s each on 16 vCPUs (AMD EPYC, Intel Xeon).", "r²SCAN relaxation of the stack in our DFT code, 10 runs (368 atoms): 292 to 510 s each on 16 vCPUs (Intel Xeon).", "melt, quench and vibrations of the glass with PET-MAD, on its energy's gradient, 6 runs (100 atoms): 2,060 to 2,357 s each on 4 vCPUs (Intel Xeon).", "r²SCAN relaxation of the glass in our DFT code, 6 runs (100 atoms): 282 to 665 s each on 16 vCPUs (AMD EPYC, Intel Xeon).", "levels of the glass in our DFT code, once with HSE06 and twice with dielectric-dependent PBE0, 6 runs (100 atoms): 303 to 788 s each on 16 vCPUs (AMD EPYC, Intel Xeon)."]}